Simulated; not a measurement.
{"formula": "Ru5Si3", "space_group": "Pbam", "property": "surface energy and work function", "of": {"face": "(1 0 0)", "termination": "half a plane of RuSi, with Si at 0.68 Å beneath it as cut"}, "method": {"name": "r²SCAN on a slab", "program": "dft", "known_error": "In our r²SCAN tests, work functions were 0.2 eV too low on average and up to 0.7 (37 faces of 16 crystals), and five elements' mean surface energies within 21% of measurement; compounds' are untested."}, "notes": ["The surface stress is rough: in our test on one face of a metal, it went from 0.8 to 1.9 N/m with the mesh and the thickness.", "The cut leaves half of one plane on each side, and a face that ends in a whole plane can have very different values.", "The cut breaks 38.2 Ru–Si (2.37 to 2.85 Å) and 28.0 Ru–Ru (2.66 to 2.87 Å) bonds per nm², for the two new faces together.", "The slab is bare and stoichiometric. A learned potential (PET-OMat) chose its cut and starting positions, from which r²SCAN relaxed it. A reconstruction may have been missed, and no other thickness was tried."], "caution": "The crystal's structure or ground state is in some doubt; see the notes after the results.", "structure": {"cell": {"a": 5.234, "b": 9.784, "c": 4.018}, "sites": [["Ru", "2a", 0, 0, 0], ["Ru", "4g", 0.1579, 0.2731, 0], ["Ru", "4h", 0.1654, 0.6094, 0.5], ["Si", "2c", 0, 0.5, 0], ["Si", "4h", 0.1302, 0.8636, 0.5]], "relaxed_in": "r²SCAN", "starting_structure": "a calculated one from the Materials Project", "slab": {"atoms": 64, "thickness_A": 10.5, "surface_cell": {"a": 8.04, "b": 9.78, "gamma": 90.0}}}, "values": {"surface_energy_J_per_m2": 2.48, "work_function_eV": 4.64, "tensile_surface_stress_averaged_over_directions_N_per_m": 3.1, "outer_atoms_move_out_from_slab_middle_A": {"Si": -0.33, "Ru": -0.44}}, "ground_state": {"method": "r²SCAN", "program": "dft", "energy_above_hull_meV_per_atom": 38, "magnetic_order": "none"}, "notes_on_the_results": {"notes": ["Another cut of this face gives 2.53 J/m².", "The remaining notes are on the crystal's structure and ground state.", "Learned potentials relaxed some other structures of this formula and put them higher, and DFT didn't calculate them, so one may still be lower."]}, "run_times": {"this_property": ["The learned potential PET-OMat, first guess at the structure, which DFT may not use (16 atoms): 6 s on 4 vCPUs (AMD EPYC).", "The learned potential PET-OMat, screening and relaxations of candidate slabs, 4 runs: from 53 s (at most 112 atoms, 1 face) to 3.6 min (at most 112 atoms, 14 faces) on 16 vCPUs (AMD EPYC), summing to 6.5 min.", "r²SCAN relaxation in a fixed cell, 5 runs (cell with vacuum): from 67 s (32 atoms, 63 k-points, 6 steps) to 1.9 min (64 atoms, 20 k-points, 10 steps) on 16 vCPUs, summing to 7.5 min.", "r²SCAN single point, 10 runs: from 16 s (16 atoms, 1,092 k-points) to 4.7 min (64 atoms, 77 k-points, cell with vacuum) on 16 vCPUs (AMD EPYC), summing to 12 min.", "Together these used 7.0 vCPU-hours.", "These runs were for 5 cuts of its faces together."]}}